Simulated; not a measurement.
{"formula": "BaSe", "space_group": "R3m", "property": "electric field gradients and quadrupole couplings", "method": {"name": "r²SCAN+rVV10", "program": "dft", "known_error": "In our tests on 74 crystals, 83 quadrupole couplings of various elements lay typically 10% from the measured ones, and within 25% four times in five, though small ones can be far off."}, "notes": ["The gradients are for atoms at rest. Vzz is the tensor's principal value of largest size. A coupling is the size of eQVzz/h, for the isotope's tabulated quadrupole moment Q (Stone, IAEA, INDC(NDS)-0833, 2021). A site's number counts its element's sites in the structure's order.", "The remaining notes are on the crystal's structure and ground state.", "The gap in r²SCAN+rVV10 is typically 20 to 30% too narrow, by our tests."], "structure": {"cell": {"a": 4.562, "c": 23.98}, "sites": [["Ba", "3a", 0, 0, 0], ["Ba", "3a", 0, 0, 0.1688], ["Se", "3a", 0, 0, 0.4167], ["Se", "3a", 0, 0, 0.5852]], "relaxed_in": "r²SCAN+rVV10", "starting_structure": "a calculated one from the Alexandria database"}, "values": {"sites": {"Ba1": {"Vzz_1e21_V_per_m2": -0.85, "asymmetry": 0.0, "Vzz_axis": "along c", "isotope": "137Ba", "quadrupole_coupling_size_MHz": 4.83, "highest_NQR_line_MHz": 2.41}, "Ba2": {"Vzz_1e21_V_per_m2": -5.48, "asymmetry": 0.0, "Vzz_axis": "along c", "isotope": "137Ba", "quadrupole_coupling_size_MHz": 31.3, "highest_NQR_line_MHz": 15.6}, "Se1": {"Vzz_1e21_V_per_m2": 0.24, "asymmetry": 0.0}, "Se2": {"Vzz_1e21_V_per_m2": -0.75, "asymmetry": 0.0}}}, "ground_state": {"method": "r²SCAN+rVV10", "program": "dft", "energy_above_hull_meV_per_atom": 80, "magnetic_order": "none"}, "notes_on_the_results": {"notes": ["The remaining notes are on the crystal's structure and ground state.", "The crystal lies 80 meV per atom above another structure of this formula, a measured one (COD 9008601) in space group Fm-3m."]}, "run_times": {"this_property": ["r²SCAN+rVV10 single point with electric field gradients (4 atoms, 256 k-points): 22 s on 4 vCPUs (Intel Xeon)."]}}